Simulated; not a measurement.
{"formula": "MgGeP2", "space_group": "P-4m2", "property": "Raman spectrum", "method": {"name": "harmonic modes at Γ, from force constants, Born charges and Raman tensors by perturbation theory in r²SCAN, with Placzek's formula for a powder's areas at 532 nm and 300 K, off resonance", "program": "The DFT code, with our own scripts for the modes, their symmetries and their areas", "known_error": "In our tests on 40 insulators, half of 110 measured Raman lines were met within 1.4%, and nine in ten within 7%."}, "notes": ["Strongest means of largest area. Widths aren't calculated, and a narrow line may stand taller.", "Only a few kinds of bond are examined in naming a mode's motion, so it may also stretch others.", "Stability away from Γ wasn't calculated."], "caution": "Some of these results are doubtful; see the notes after them.", "values": {"lines_allowed_by_symmetry": 6, "strongest_line_cm-1": null, "strongest_line_percent_of_area": null, "strongest_line_efficiency_1e-9_per_cm_per_sr": null, "total_efficiency_1e-9_per_cm_per_sr": null, "lines": [{"frequency_cm-1": 108, "symmetry": "E", "area_percent_of_strongest": null, "kinetic_energy_and_motion": "P 40%, Mg 34%, Ge 27%"}, {"frequency_cm-1": 322, "symmetry": "B2", "area_percent_of_strongest": null, "kinetic_energy_and_motion": "Mg 61%, Ge 36%"}, {"frequency_cm-1": 325, "symmetry": "E", "area_percent_of_strongest": null, "kinetic_energy_and_motion": "P 73%, Ge 26%; stretches Ge–P"}, {"frequency_cm-1": 361, "symmetry": "A1", "area_percent_of_strongest": null, "kinetic_energy_and_motion": "P 100%"}, {"frequency_cm-1": 362, "symmetry": "E", "area_percent_of_strongest": null, "kinetic_energy_and_motion": "Mg 50%, P 48%; stretches Mg–P"}, {"frequency_cm-1": 391, "symmetry": "B2", "area_percent_of_strongest": null, "kinetic_energy_and_motion": "P 58%, Mg 24%, Ge 18%; stretches Mg–P and Ge–P"}], "optical_modes_by_where_symmetry_allows_them": {"Raman": "A1", "Raman and infrared": "2B2 + 3E"}, "mean_electronic_permittivity": 8.89}, "structure": {"cell": {"a": 3.85, "c": 5.927}, "sites": [["Mg", "1a", 0, 0, 0], ["Ge", "1c", 0.5, 0.5, 0.5], ["P", "2g", 0, 0.5, 0.2693]], "relaxed_in": "r²SCAN", "starting_structure": "a calculated one from the Materials Project"}, "ground_state": {"method": "r²SCAN", "program": "dft", "energy_above_hull_meV_per_atom": 72, "magnetic_order": "none"}, "notes_on_the_results": {"notes": ["In r²SCAN the least direct gap is only 0.59 eV, under our limit of 0.7 eV, below which a response of third order depends strongly on the gap, and may not be converged. So the lines' areas are unsettled, and nothing that rests on them counts as a value.", "By the unsettled areas, the line of largest area, at 325 cm⁻¹ and of symmetry E, has an efficiency of 3681 × 10⁻⁹ per cm and steradian, and 53% of the area of all the transverse lines. Together, they have 6905 × 10⁻⁹ per cm and steradian.", "With a least direct gap of only 0.59 eV in r²SCAN, the Raman strengths are rough, and in our test a gap of 1.2 eV gave ZnO the wrong strongest line. They grow fast as a gap narrows, so any error in the gap shows in them, and a laser of 2.33 eV that is near the real gap, or above it, gives other strengths, by resonance.", "Polar modes are given at their transverse frequencies, with only the Raman area that is scattered within about 15 cm⁻¹ of those. Their longitudinal and oblique waves scatter at other frequencies, up to 438 cm⁻¹, and are left out of the lines, the total and the shares.", "The remaining notes are on the crystal's structure and ground state.", "Another structure of this formula, one from the Materials Project in space group I-42d, lies 68 meV per atom below the crystal.", "At its size, the gap in r²SCAN is typically 20 to 40% too narrow, by our tests, and can be under half the real one."]}, "run_times": {"this_property": ["r²SCAN DFPT Γ-point phonons, permittivity and Born charges with their ground state (4 atoms, 400 k-points, further k-points of its own for the field's response): 35 s on 16 vCPUs (AMD EPYC).", "r²SCAN DFPT Raman tensors and χ⁽²⁾ with their ground state (4 atoms, 144 k-points, 1,372-point k-mesh for the density and further k-points of its own for the field's response): 6.1 min on 16 vCPUs (AMD EPYC).", "Together these used 1.8 vCPU-hours."]}}